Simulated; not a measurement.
{"formula": "Mg4P6N12S", "space_group": "I-43m", "property": "point defect", "of": {"defect": "C on N's site"}, "method": {"name": "HSE06 supercell at one k-point, with the atoms held where r²SCAN left them after a search in PBEsol, and corrected for its size", "program": "VASP 6.6.1, with our DFT code for the band gap and the permittivities, and pydefect 0.10.1 for the correction", "known_error": "Only two deep acceptors' levels were checked, which were 0.06 and 0.13 eV deeper than measured."}, "notes": ["Each charge's spin was chosen at a k-point that splits degenerate levels, and in PBEsol unless another came close there, so a higher one may be the true one. Only the nearest neighbours are listed, so longer bonds may be left out.", "The remaining notes are on the crystal's structure and ground state.", "The gap in r²SCAN is typically 20 to 30% too narrow, by our tests."], "caution": "Some of these results are doubtful; see the notes after them.", "values": {"host_band_gap_eV": 6.35, "stable_charges": [1, 0, -1], "transition_levels": [{"charges": "+1/0", "above_valence_band_eV": 0.68, "below_conduction_band_eV": 5.67}, {"charges": "0/-1", "above_valence_band_eV": 2.58, "below_conduction_band_eV": 3.77}]}, "structure": {"cell": {"a": 8.285}, "sites": [["Mg", "8c", 0.1713, 0.1713, 0.1713], ["P", "12d", 0.25, 0.5, 0], ["N", "24g", 0.1428, 0.1428, 0.4173], ["S", "2a", 0, 0, 0]], "relaxed_in": "r²SCAN", "starting_structure": "a measured one from the Crystallography Open Database"}, "ground_state": {"method": "r²SCAN", "program": "our DFT code", "energy_above_hull_meV_per_atom": 0, "magnetic_order": "none"}, "notes_on_the_results": {"notes": ["Charges from +3 to −1 were calculated, in a supercell of 92 atoms whose images lie 11.7 Å apart. There, at one mean-value k-point, away from Γ, VASP relaxed 16 defect structures with PBEsol, and then, with r²SCAN, the best at each charge that the defect held. A relaxation stops, often at its first step in the second functional, once it is predicted to gain under 4 meV more in the first or 8 meV in the second, and that gain is counted. One that runs out of steps may have up to 50 meV left. The size correction (after Kumagai and Oba) uses a static permittivity of 7.4.", "VASP then ran HSE06 on four of the defect's structures and on the perfect cell, with the atoms held. Those are the states that were stable in r²SCAN or might become so, and the hybrid hasn't tested any other charge. The valence-band top is the perfect cell's highest level, moved by r²SCAN's step from its k-point to the true top, and the gap of 6.4 eV is HSE06's by our DFT code.", "As the Fermi level rises through the gap, the defect's charge goes from +1 to 0, then −1. (+1/0) lies 0.68 eV above the valence-band top and 5.67 eV below the conduction-band bottom. (0/−1) lies 2.58 eV above the valence-band top and 3.77 eV below the conduction-band bottom.", "Counting from the valence-band top, the study from r²SCAN's energies, in the same gap, has (+1/0) at 0.88 eV; (0/−1) at 2.69 eV.", "At a charge of −1, it has 2 P at 1.65 Å and 1 Mg at 2.06 Å, where N had 2 P at 1.63 Å and 1 Mg at 2.07 Å. At a charge of 0, with one unpaired electron and 71% of the atoms' spin on one C, it has 2 P at 1.72 Å and 1 Mg at 2.13 Å, where N had 2 P at 1.63 Å and 1 Mg at 2.07 Å. At a charge of +1, with two unpaired electrons and 62% of the atoms' spin on one C, it has 2 P at 1.74 Å and 1 Mg at 2.33 Å, where N had 2 P at 1.63 Å and 1 Mg at 2.07 Å.", "HSE06 often makes so wide a gap too narrow, by a few tenths of an eV or, in the widest, by over 2 eV, so levels may lie further from one edge or both than is given, and one just inside the true gap may be missed."]}, "run_times": {"this_property": ["Our DFT code, r²SCAN single point (23 atoms, 32 k-points): 11 s on 4 vCPUs (AMD EPYC).", "Our DFT code, HSE06 single point with band energies (23 atoms, 3×3×3 k-mesh, bands at 2 k-points): 33 s on 16 vCPUs (AMD EPYC).", "Our DFT code, r²SCAN single point with band energies (23 atoms, 4×4×4 k-mesh, bands at 4 k-points): 13 s on 4 vCPUs (AMD EPYC).", "Our DFT code, r²SCAN DFPT Γ-point phonons, permittivity and Born charges with their ground state (23 atoms, 32 k-points, further k-points of its own for the field's response): 92 s on 16 vCPUs (Intel Xeon).", "pydefect, finite-size charge corrections, 21 runs: 2 to 3 s each on 4 vCPUs, summing to 45 s.", "Its runs, timed or not, include those on the perfect crystal, and the semilocal search for the defect's structures."]}}